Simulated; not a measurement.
{"formula": "LiCo(SO4)F", "space_group": "P-1", "property": "lattice thermal conductivity", "of": {"temperature_K": 300}, "method": {"name": "the phonons' Boltzmann equation with three-phonon, four-phonon and isotope scattering but none by spins, and wave-like tunnelling between branches, on forces from r²SCAN+U", "program": "The DFT code, phono3py 4.13 and FourPhonon 1.3, with our own scripts for the force constants", "known_error": "In our test of r²SCAN near 300 K on 44 crystals that are bonded in three dimensions, it lay typically 13% above single crystals' measured values and 50% above polycrystals', and one in ten was off by a factor of 2. None of those was a metal or a magnet, or held hydrogen."}, "notes": ["The crystal is taken as perfectly ordered, and any mixing of its elements on one kind of site, as in a solid solution, would usually lower the conductivity, and greatly if their masses differ widely.", "The conductivity is a mean over directions, for the perfect lattice as it is at 0 K, whether or not that survives to this temperature.", "The force constants were fitted to the forces in 70 randomly displaced supercells, with Born charges found by perturbation theory with PBEsol+U, on the crystal as relaxed in that, with a U of 3.32 eV on Co.", "The forces are those of the antiferromagnetic state that was calculated, at 0 K. Heat that the spins carry is left out, and so is their scattering of phonons. That scattering would lower the lattice's part, above all where the spins are disordered. In our test at 300 K, MnF₂, MnO and MnTe, and NiO and Fe₂O₃ with a U, came out at 0.7 to 1.4 times their measured conductivities, but Cr₂O₃ at 3.4 times.", "The strongest bonds set the cubic forces' share, which says little of a loosely held atom.", "The carriers' medians are weighted by the heat that each mode carries, and that of the free path needn't be the product of the other two. These medians follow whichever modes still carry the heat, so more scattering can raise them.", "Branches are counted from the lowest at each wavevector.", "The phonons' mesh has 567 wavevectors, and a listed mode's share of the heat is that of all its equivalent wavevectors together. The modes nearest Γ also stand for the longer waves that the mesh misses, so their shares, and those of the lowest frequencies, depend on the mesh. The four-phonon rates are sampled at random, so the lifetime and share of a mode that is scattered mostly that way can be far off.", "Tunnelling between branches is in the conductivity, and is left out of the shares of the heat and of the medians.", "An element's sites are numbered in the order in which the structure lists them.", "The heat capacity and the diffusivity too are the vibrations' alone.", "Wavevectors q are in the reciprocal axes of the conventional cell.", "The remaining notes are on the crystal's structure and ground state.", "In our tests on oxides, the gap in r²SCAN with a U missed measured ones by 0.5 eV on average, and was about as often too wide as too narrow.", "r²SCAN+U can choose the wrong magnetic order, or give one to a crystal that really has none."], "caution": "Some of these results are doubtful; see the notes after them.", "structure": {"cell": {"a": 5.163, "b": 5.433, "c": 7.217, "alpha": 106.47, "beta": 108.25, "gamma": 99.05}, "sites": [["Li", "2i", 0.281, 0.6485, 0.3049], ["Co", "1a", 0, 0, 0], ["Co", "1b", 0, 0, 0.5], ["S", "2i", 0.3231, 0.6441, 0.7525], ["O", "2i", 0.088, 0.646, 0.8292], ["O", "2i", 0.2861, 0.7824, 0.5995], ["O", "2i", 0.3208, 0.3643, 0.6456], ["O", "2i", 0.4027, 0.2314, 0.0729], ["F", "2i", 0.1296, 0.918, 0.2604]], "relaxed_in": "r²SCAN+U (U = 2.3 eV on Co)", "starting_structure": "a calculated one from the Materials Project"}, "values": {"conductivity_W_per_m_K": 3.3, "conductivity_by_axis_W_per_m_K": {"a": 3.1, "b": 3.7, "c": 2.9}, "principal_conductivities_W_per_m_K": [2.9, 3.2, 3.7], "isotopically_pure_conductivity_W_per_m_K": 3.3, "conductivity_in_100_nm_grains_W_per_m_K": 2.6, "conductivity_by_axis_within_one_100_nm_grain_W_per_m_K": {"a": 2.5, "b": 2.9, "c": 2.2}, "frequency_below_which_heat_is_carried_in_100_nm_grains_cm-1": {"50%": 71, "90%": 203}, "percent_of_heat_by_the_lowest_three_branches_in_100_nm_grains": 69, "lattice_thermal_diffusivity_mm2_per_s": 1.3, "isochoric_heat_capacity_MJ_per_m3_K": 2.57, "heat_carriers": {"median_free_path_nm": 18, "median_speed_km_per_s": 2.9, "median_lifetime_ps": 5.9, "percent_of_heat_capacity_that_carries_half_the_heat": 0.83}, "frequency_below_which_heat_is_carried_cm-1": {"50%": 59, "90%": 180}, "percent_of_heat_by_frequency_cm-1": {"0 to 50": 41, "50 to 100": 34, "100 to 150": 11, "150 to 200": 6, "200 to 250": 3, "250 to 300": 2, "over 300": 3}, "percent_of_heat_by_branch": {"1": 25, "2": 31, "3": 20, "4": 4, "5": 2, "6": 2, "7 to 48": 15}, "modes_that_carry_the_most_heat": [{"branch": 3, "at": "q = (0, 0, 1/7)", "equivalent_wavevectors": 2, "frequency_cm-1": 38, "speed_km_per_s": 5.0, "lifetime_ps": 22, "percent_of_heat": 2.6}, {"branch": 3, "at": "q = (0, 1/9, −1/7)", "equivalent_wavevectors": 2, "frequency_cm-1": 47, "speed_km_per_s": 5.3, "lifetime_ps": 16, "percent_of_heat": 2.2}, {"branch": 2, "at": "q = (0, 0, 1/7)", "equivalent_wavevectors": 2, "frequency_cm-1": 27, "speed_km_per_s": 4.2, "lifetime_ps": 26, "percent_of_heat": 2.1}, {"branch": 2, "at": "q = (0, 1/9, −1/7)", "equivalent_wavevectors": 2, "frequency_cm-1": 28, "speed_km_per_s": 3.5, "lifetime_ps": 32, "percent_of_heat": 2.0}, {"branch": 3, "at": "q = (0, 1/9, 0)", "equivalent_wavevectors": 2, "frequency_cm-1": 47, "speed_km_per_s": 6.3, "lifetime_ps": 9.8, "percent_of_heat": 1.9}, {"branch": 1, "at": "q = (1/9, 0, 0)", "equivalent_wavevectors": 2, "frequency_cm-1": 22, "speed_km_per_s": 3.2, "lifetime_ps": 35, "percent_of_heat": 1.9}, {"branch": 2, "at": "q = (1/9, 0, −1/7)", "equivalent_wavevectors": 2, "frequency_cm-1": 29, "speed_km_per_s": 3.4, "lifetime_ps": 29, "percent_of_heat": 1.8}, {"branch": 2, "at": "q = (1/9, −1/9, 0)", "equivalent_wavevectors": 2, "frequency_cm-1": 32, "speed_km_per_s": 3.4, "lifetime_ps": 30, "percent_of_heat": 1.8}], "heat_capacity_weighted_anharmonic_linewidth_percent_of_frequency": 2.9, "cubic_forces_at_classical_thermal_displacements_percent_of_harmonic": 15, "four_phonon_percent_of_heat_carrying_phonons_scattering": 19, "tunnelling_percent_of_conductivity": 12}, "ground_state": {"method": "r²SCAN+U", "program": "dft", "energy_above_hull_meV_per_atom": 6, "magnetic_order": "antiferromagnetic"}, "notes_on_the_results": {"notes": ["Those differ slightly, which adds to the error of any difference between the runs, and can by itself fail a check.", "The direction of the lowest principal value lies 16° from c.", "The conductivity would be 25% higher without four-phonon scattering, and unchanged in the relaxation-time approximation.", "Our own correction for the longest sound waves, which phono3py's mesh samples poorly, gives 13% of the conductivity.", "The grains' walls are taken to scatter every phonon. The conductivity in grains includes 0.39 W/(m K) of tunnelling, which was calculated again with the walls' scattering added to the modes' widths. The values by axis within one grain include tunnelling.", "Tunnelling isn't calculated again for the mean values without four-phonon scattering and with one isotope of each element, but is held at 0.39 W/(m K).", "By the fitted force constants, the lowest optical mode at Γ is 85 cm⁻¹, with 73% of its kinetic energy on O (32% on O3 and 29% on O2), 14% on S and 12% on F; and the lowest mode of the waves that double the cell, at q = (0, 0, 1/2), is 55 cm⁻¹, with 54% of its kinetic energy on O (30% on O4 and 11% on O1), 20% on Co (20% on Co1) and 16% on S. A mode can be low because its atoms are heavy, so these shares needn't show which atom is held most loosely.", "A separate calculation of its harmonic spectrum, by frozen waves, found no imaginary mode at its own wavevectors."]}, "run_times": {"this_property": ["Drawing of randomly displaced supercells: 4 s on 4 vCPUs (AMD EPYC).", "r²SCAN+U single point, 69 runs (spin-polarised): from 27 s (96 atoms, 4 k-points) to 12 min (160 atoms, 2×2×2 k-mesh) on 16 vCPUs, summing to 3.9 h.", "r²SCAN+U single point (128 atoms, 2 k-points, spin-polarised): 16 min on 16 vCPUs (AMD EPYC).", "r²SCAN+U single point, 4 runs (4 k-points, spin-polarised): from 14 min (128 atoms) to 55 min (160 atoms) on 32 vCPUs, summing to 2.3 h.", "r²SCAN+U single point, with its SCF unconverged, 4 runs (4 k-points, spin-polarised): from 12 min (128 atoms) to 24 min (160 atoms) on 16 vCPUs (AMD EPYC), summing to 74 min.", "PBEsol+U single point, 3 runs (32 atoms, spin-polarised): from 16 s (36 k-points) to 37 s (120 k-points) on 16 vCPUs (AMD EPYC), summing to 72 s.", "PBEsol+U search for the lowest filling of the orbitals (32 atoms, 8 k-points, spin-polarised, light settings): 88 s on 4 vCPUs (AMD EPYC).", "PBEsol+U relaxation (32 atoms, 36 k-points, spin-polarised, 6 steps): 30 s on 16 vCPUs (AMD EPYC).", "PBEsol+U single point with band energies, 3 runs (32 atoms, 120 k-points, spin-polarised): from 27 s (bands at 15 k-points) to 63 s (bands at 131 k-points) on 16 vCPUs (AMD EPYC), summing to 2.3 min.", "PBEsol+U DFPT permittivity and Born charges with their ground state (32 atoms, 36 k-points, further k-points of its own for the field's response, spin-polarised): 4.7 min on 16 vCPUs (AMD EPYC).", "phono3py and FourPhonon, phonon Boltzmann transport with three-phonon scattering and randomly sampled four-phonon processes, after a fit of force constants to given forces (16 atoms, 567 three-phonon q-points): 14 min on 16 vCPUs (AMD EPYC).", "Together these used 168 vCPU-hours."]}}